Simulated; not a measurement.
{"formula": "V2Rh3Pt3", "space_group": "Pmmm", "property": "magnetic ground state among collinear orders", "method": {"name": "r²SCAN", "program": "dft", "known_error": "On metals of V to Ni other than oxides and halides in our tests, it told rightly whether a magnet has a net moment or is an antiferromagnet in 82 of 96, made strong magnets' net moments 14% too large on average, and gave moments to 13 of 22 that have no magnetic order. Its competing phases and elements may have used any of our builds. Put on one zero, their energies agreed within 0.13 meV per atom in nine of ten, but about one magnetic run in fifty ended in another state."}, "notes": ["The moments are spins alone, and a site's is that within a sphere whose radius is about 0.4 of its atom's shortest bond.", "A label such as Rh1 counts that element's sites, in the structure's order.", "The values with spin–orbit coupling rest on a further run, with no atom moved and the spins started along c. All the others leave it out.", "The polarisation is averaged over about 0.1 eV.", "Moments that are too large can reverse the polarisation's sign, as they do in iron.", "In our tests r²SCAN made most magnetic metals' net moments too large, a few by over half. A weak moment can be several times too large, and even a large one may not be real."], "caution": "Some of these results are doubtful; see the notes after them.", "values": {"magnetic_order": "ferromagnetic", "kind_of_order_is_decided_in_this_method": true, "net_moment_μB_per_formula_unit": 1.09, "magnetisation_T": 0.11, "site_moments_μB": {"V": 1.17, "Rh1": -0.39, "Rh2": -0.34, "Rh3": -0.35, "Pt1": -0.12, "Pt2": -0.12}, "spin_polarisation_at_fermi_level_percent": 32, "with_spin_orbit": {"sizes_of_spin_moments_μB": {"V": 1.15, "Rh": 0.37}, "net_spin_moment_μB_per_formula_unit": 1.0}, "without_it_on_the_same_k_points": {"sizes_of_spin_moments_μB": {"V": 1.16, "Rh": 0.39}, "net_spin_moment_μB_per_formula_unit": 0.93}, "list_of_orders": [{"order": "parallel spins", "energy_meV_per_magnetic_atom": 0}, {"order": "spins opposed in all of the V–V pairs at 3.72 Å, all at 3.84 Å and all at 3.87 Å", "energy_meV_per_magnetic_atom": 3.0}, {"order": "spins opposed in none of the V–V pairs at 3.72 Å, none at 3.84 Å and 2/3 at 3.87 Å", "energy_meV_per_magnetic_atom": 24}, {"order": "spins opposed in none of the V–V pairs at 3.72 Å, all at 3.84 Å and none at 3.87 Å", "energy_meV_per_magnetic_atom": 45}]}, "structure": {"cell": {"a": 3.834, "b": 3.875, "c": 7.593}, "sites": [["V", "2q", 0, 0, 0.2451], ["Rh", "1b", 0.5, 0, 0], ["Rh", "1d", 0.5, 0, 0.5], ["Rh", "1e", 0, 0.5, 0], ["Pt", "1g", 0, 0.5, 0.5], ["Pt", "2t", 0.5, 0.5, 0.2477]], "relaxed_in": "r²SCAN", "starting_structure": "a calculated one from the Alexandria database"}, "ground_state": {"method": "r²SCAN", "program": "dft", "energy_above_hull_meV_per_atom": 0}, "notes_on_the_results": {"notes": ["By their coarse meshes of k-points, the list's energies can be several meV off.", "The opposed moments on Rh are too small to count in the order's name, and over 0.5 μB they would make it ferrimagnetic.", "This is the lowest state found from 18 collinear starts. The list's distances and energies, per V, are from rougher runs with fewer k-points, on the structure relaxed from parallel spins. With the two compared states relaxed and with the full k-points, the best other state lies 8.0 meV per V higher. The list leaves out further states, from +48 up."]}}